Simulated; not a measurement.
{"formula": "Ba3SrSi2O8", "space_group": "P-3m1", "property": "spin–orbit splittings at the band edges", "method": {"name": "r²SCAN with spin–orbit coupling", "program": "dft", "known_error": "In our tests on 11 semiconductors with no atom heavier than tellurium, r²SCAN's split-off energies were typically 5% under the measured ones (in Carrier and Wei, arXiv:cond-mat/0403409), while its gaps are usually too narrow, and its spin splittings have had only one test against measurement (Sakano et al., arXiv:1205.3005)."}, "notes": ["The bands, and so the gap, were made self-consistent with spin–orbit coupling, with no atom moved.", "The crystal has an inversion, which with time reversal keeps every level twofold, so no band's spins are split.", "The remaining notes are on the crystal's structure and ground state.", "The gap in r²SCAN is typically 20 to 30% too narrow, by our tests."], "structure": {"cell": {"a": 5.871, "c": 7.515}, "sites": [["Ba", "1a", 0, 0, 0], ["Ba", "2d", "1/3", "2/3", 0.3234], ["Sr", "1b", 0, 0, 0.5], ["Si", "2d", "1/3", "2/3", 0.7869], ["O", "2d", "1/3", "2/3", 1.0009], ["O", "6i", 0.1833, 0.8167, 0.7046]], "relaxed_in": "r²SCAN", "starting_structure": "a calculated one, made by putting other elements into a structure from the Materials Project or the Crystallography Open Database and relaxing it with the learned potential PET-OMat"}, "values": {"r²SCAN_gap_without_the_coupling_eV": 5.29, "r²SCAN_gap_with_the_coupling_eV": 5.27, "valence_top_at": "Γ", "conduction_bottom_at": "Γ", "valence_spin_splitting_meV": 0, "valence_spin_splitting_coefficient_α_eV_Å": 0, "conduction_spin_splitting_meV": 0, "conduction_spin_splitting_coefficient_α_eV_Å": 0}, "ground_state": {"method": "r²SCAN", "program": "dft", "energy_above_hull_meV_per_atom": 43, "magnetic_order": "none"}, "notes_on_the_results": {"notes": ["Without the coupling, the conduction edge at Γ has three levels within 31 meV. With it, the second pair of levels there lies 22 meV higher than the first, and the third 52 meV higher. The closest fit to one threefold level has a split-off energy of 35 meV, with the reverse of the coupling's sign in p orbitals. That doesn't count as a value, since unrelated levels can fit so small an energy by chance.", "Without the coupling, the valence edge isn't a threefold level that lies clear of the other bands, so it gets no split-off energy."]}, "run_times": {"this_property": ["r²SCAN+SOC single point with band energies (14 atoms, 48 k-points, with a search for the band edges over many further k-points): 12 s on 16 vCPUs (AMD EPYC)."]}}